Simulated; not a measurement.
{"formula": "NiP2O6", "space_group": "C2/c", "property": "magnetic ordering temperature, exchange couplings and magnons", "method": {"name": "r²SCAN+U (U = 2.4 eV on Ni) fit to collinear orders' energies, with a classical Monte Carlo", "program": "The DFT code and UppASD 6.0.2", "known_error": "On oxides and fluorides with a U it was mostly too low, and came within a quarter of the measured ordering temperature for 7 of 9 in our first test but only 1 of 11 in a second, where it gave 0.1 to 2 times the measured one, and it was far too high for a ferromagnetic iodide."}, "notes": ["The couplings are from the energies of collinear orders, with the relaxed crystal held. 16 runs were made, in cells of up to 36 atoms. The k-meshes have 24 to 48 points.", "The magnons are from linear spin-wave theory without anisotropy.", "The Curie–Weiss temperature is much rougher than an ordering temperature, and can have the wrong sign where couplings compete.", "A coupling's neighbours are the number of such pairs that an atom of its first site has, on average.", "With the same couplings, quantum spins S would have mean-field and Curie–Weiss temperatures (S + 1)/S times as large as these classical ones.", "With a U the couplings and magnons may still be too strong. Classical spins order too low, which can hide that in the temperature.", "The remaining notes are on the crystal's structure and ground state.", "A crystal with this formula and space group has been made, but this one began from another, predicted structure, and needn't have the same arrangement of atoms.", "In our tests on oxides of divalent Mn or Ni, the gap in r²SCAN with a U was mostly too narrow, by up to 1.8 eV.", "r²SCAN+U can choose the wrong magnetic order, or give one to a crystal that really has none."], "values": {"neel_temperature_K": 14, "mean_field_temperature_K": 20, "curie_weiss_temperature_K": 0.75, "model_keeps_the_order": true, "magnon_bandwidth_meV": 7.8, "fastest_magnon_speed_km_per_s": 1.8, "slowest_magnon_speed_km_per_s": 0.95, "mean_spins_with_what_they_induce_μB": {"Ni": 2.0}, "chief_couplings": [{"pair": "Ni–Ni", "distance_Å": 3.09, "neighbours": 2, "spins": "parallel", "J_meV": 1.33}, {"pair": "Ni–Ni", "distance_Å": 4.99, "neighbours": 2, "spins": "parallel", "J_meV": 0.0}, {"pair": "Ni–Ni", "distance_Å": 5.33, "neighbours": 2, "spins": "opposed", "J_meV": -0.08}, {"pair": "Ni–Ni", "distance_Å": 6.5, "neighbours": 4, "spins": "opposed", "J_meV": -0.59}, {"pair": "Ni–Ni", "distance_Å": 6.59, "neighbours": 2, "spins": "opposed", "J_meV": 0.01}, {"pair": "Ni–Ni", "distance_Å": 7.23, "neighbours": 4, "spins": "opposed", "J_meV": 0.0}, {"pair": "Ni–Ni", "distance_Å": 7.36, "neighbours": 2, "spins": "parallel", "J_meV": 0.01}]}, "structure": {"cell": {"a": 9.63, "b": 8.739, "c": 4.994, "beta": 108.16}, "sites": [["Ni", "4e", 0, 0.1038, 0.25], ["P", "8f", 0.2114, 0.4086, 0.239], ["O", "8f", 0.1246, 0.0752, 0.6619], ["O", "8f", 0.1476, 0.2533, 0.1919], ["O", "8f", 0.1466, 0.495, 0.4566]], "relaxed_in": "r²SCAN+U (U = 2.4 eV on Ni)", "starting_structure": "a calculated one from the Alexandria database"}, "ground_state": {"method": "r²SCAN+U", "program": "dft", "energy_above_hull_meV_per_atom": 0, "magnetic_order": "antiferromagnetic"}, "notes_on_the_results": {"notes": ["They are fitted to E = −Σ J e·e over pairs of unit vectors, so a positive J favours parallel spins. There are 7 couplings, out to 7.4 Å, which take in those of longer bonds. The fit misses the energies by 0.00 meV per spin, where those energies span 5.0 meV per spin.", "All of one atom's couplings add up to: Ni +5.18 meV. In such a sum each counts as positive where it favours this order. In the model, parallel spins lie 2.5 meV per spin above this order, with the structure held.", "In the model this order is stable against every small turn, so no spiral, canting or other order lies lower."]}, "run_times": {"this_property": ["r²SCAN+U single point, 14 runs (36 atoms, spin-polarised): from 10 s (24 k-points) to 22 s (30 k-points) on 16 vCPUs (AMD EPYC), summing to 3.1 min.", "r²SCAN+U single point, 2 runs (18 atoms, 48 k-points, spin-polarised): 15 to 21 s each on 4 vCPUs (AMD EPYC).", "UppASD, classical Heisenberg Monte Carlo temperature scan with the model's ground state and spin waves (4 spins and 36 couplings per cell, supercells of some thousands of spins): 16 s on 16 vCPUs (Intel Xeon).", "Together these used 57 vCPU-minutes."]}}